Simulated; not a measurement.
{"formula": "Ba2PdTiO6", "space_group": "Fm-3m", "property": "orbital make-up of the electronic states", "method": {"name": "r²SCAN, with Löwdin's projections of the states", "program": "our DFT code", "known_error": "In our tests on 61 crystals, our DFT code and VASP agreed within 0.05 eV on a centre and 1 point on a share nine times in ten, but another choice of orbitals often changes a share by 10 to 60% of itself, and typically moves a centre by 0.1 eV, or by 0.3 for an early metal's d and 0.7 for a metal's p."}, "notes": ["Our DFT code projects the states on free atoms' orbitals, made orthogonal by Löwdin's method, and our own script averages over energy, so counts and shares are approximate.", "A shell's centre is the mean energy of the middle 80% of its filled states, over all its element's atoms, and its marks are the means around their 10% and 90% points. Its count includes its share of the bonds, so a formally empty shell has one too.", "What a shell has below the lowest energy that is counted, as in the 2s bands of N, O and F, is left out, so its count can be short.", "Energies are from the valence-band top, and states are counted down to −12 eV, or −17 for Ba 5p. A shell may have gaps between its marks, so its centre is a mean and needn't be a level. Weight in a distant band can pull a mark far out, and the centre too.", "The shares of the highest filled and the lowest empty state are means over any states that are degenerate with them. Those within 0.3 eV can differ, since a flatter band nearby can outweigh that state.", "The rest of the states lies in shells that aren't named, such as most elements' outer s, or in no orbital, as between the atoms. Most metals' empty p shells aren't projected on, so their neighbours' counts and shares take in part of that weight.", "The empty d shell of Ba is projected on for the shares, and not for the counts.", "The d shell of Ba is wide enough to take in part of the neighbours' states, so its weight in the filled states can be too high.", "These states are calculated without spin–orbit coupling, which would split Ba 5p."], "caution": "The crystal's structure or ground state is in some doubt; see the notes after the results.", "values": {"filled_shells": {"Ba 5p": {"electrons_per_atom": 5.9, "centre_eV": -10.09, "lower_mark_eV": -10.5, "upper_mark_eV": -8.1}, "Pd 4d": {"electrons_per_atom": 7.9, "centre_eV": -3.95, "lower_mark_eV": -5.7, "upper_mark_eV": -0.5}, "Ti 3d": {"electrons_per_atom": 2.1, "centre_eV": -3.16, "lower_mark_eV": -5.5, "upper_mark_eV": -1.6}, "O 2p": {"electrons_per_atom": 5.1, "centre_eV": -2.2, "lower_mark_eV": -5.0, "upper_mark_eV": -0.4}}, "shares_within_0.3_eV_of_the_valence_band_top_percent": {"O 2p": 70, "Pd 4d": 24, "Ba 5d": 3, "the rest": 3}, "shares_within_0.3_eV_of_the_conduction_band_bottom_percent": {"Pd 4d": 41, "O 2p": 26, "Ti 3d": 23, "the rest": 10}, "shares_of_the_highest_filled_state_percent": {"O 2p": 68, "Pd 4d": 27, "Ba 5d": 3, "the rest": 2}, "shares_of_the_lowest_empty_state_percent": {"Pd 4d": 43, "Ti 3d": 27, "O 2p": 19, "Ba 5d": 1, "the rest": 10}}, "structure": {"cell": {"a": 8.004}, "sites": [["Ba", "8c", 0.25, 0.25, 0.25], ["Pd", "4a", 0, 0, 0], ["Ti", "4b", 0.5, 0.5, 0.5], ["O", "24e", 0.2534, 0, 0]], "relaxed_in": "r²SCAN", "starting_structure": "a calculated one from the Alexandria database"}, "ground_state": {"method": "r²SCAN", "program": "our DFT code", "energy_above_hull_meV_per_atom": 41, "magnetic_order": "none"}, "notes_on_the_results": {"notes": ["The highest energy at which Ba 5p holds most of the states is −9.69 eV, and the next band begins 3.65 eV above that.", "The remaining notes are on the crystal's structure and ground state.", "In our tests on compounds of Rh, Ir, Pd, Pt or Au with oxygen or a halogen, so narrow a gap in r²SCAN was typically 45 to 65% narrower than HSE06's, which may itself be too wide."]}, "run_times": {"this_property": ["Our DFT code, r²SCAN single point with density of states, 2 runs (10 atoms, 7×7×7 k-mesh, 12×12×12 k-mesh for the density of states): 6 to 8 s each on 16 vCPUs (AMD EPYC).", "Of these, the runs added for the analysis of the shells (methods run: r²SCAN) used 2.1 vCPU-minutes.", "Of these, the runs added for the analysis of the band edges (methods run: r²SCAN) used 96 vCPU-seconds.", "A calculation may also rest on runs that weren't added for it."]}}